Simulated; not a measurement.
{"formula": "TaNb2S6", "space_group": "C2/m", "property": "orbital make-up of the electronic states", "method": {"name": "r²SCAN+rVV10, with Löwdin's projections of the states", "program": "our DFT code", "known_error": "In our tests on 61 crystals, our DFT code and VASP agreed within 0.05 eV on a centre and 1 point on a share nine times in ten, but another choice of orbitals often changes a share by 10 to 60% of itself, and typically moves a centre by 0.1 eV, or by 0.3 for an early metal's d and 0.7 for a metal's p."}, "notes": ["Our DFT code projects the states on free atoms' orbitals, made orthogonal by Löwdin's method, and our own script averages over energy, so counts and shares are approximate.", "A shell's centre is the mean energy of the middle 80% of its filled states, over all its element's atoms, and its marks are the means around their 10% and 90% points. Its count includes its share of the bonds, so a formally empty shell has one too.", "Energies are from the Fermi level, and states are counted down to −17 eV. A shell may have gaps between its marks, so its centre is a mean and needn't be a level. Weight in a distant band can pull a mark far out, and the centre too.", "Densities of states are of both spins, and are converged to about 5%, except beside narrow peaks and in dips. Those at the Fermi level are averaged over about 0.1 eV, so beside a steep edge they take in its tail.", "The rest of the states lies in shells that aren't named, such as most elements' outer s, or in no orbital, as between the atoms. Most metals' empty p shells aren't projected on, so their neighbours' counts and shares take in part of that weight.", "These states are calculated without spin–orbit coupling, which would split Ta 5d."], "structure": {"cell": {"a": 15.695, "b": 3.376, "c": 7.18, "beta": 108.56}, "sites": [["Ta", "2a", 0, 0, 0], ["Nb", "4i", 0.3258, 0, 0.6513], ["S", "4i", 0.1643, 0, 0.0849], ["S", "4i", 0.1635, 0, 0.5896], ["S", "4i", 0.4979, 0, 0.7508]], "relaxed_in": "r²SCAN+rVV10", "starting_structure": "a calculated one from the Alexandria database"}, "values": {"filled_shells": {"Ta 5d": {"electrons_per_atom": 3.6, "centre_eV": null, "lower_mark_eV": null, "upper_mark_eV": -1.3}, "Nb 4d": {"electrons_per_atom": 4.0, "centre_eV": null, "lower_mark_eV": null, "upper_mark_eV": -0.4}, "S 3p": {"electrons_per_atom": 4.4, "centre_eV": -3.66, "lower_mark_eV": -5.6, "upper_mark_eV": -1.7}}, "states_at_the_fermi_level_per_eV_per_atom": 0.41, "mean_states_per_eV_per_atom_in_ranges_from_the_fermi_level": {"−1.5 to 0 eV": 0.29, "−0.3 to 0 eV": 0.49, "0 to 0.3 eV": 0.46, "0 to 1.5 eV": 0.46}, "shares_at_the_fermi_level_percent": {"Nb 4d": 53, "S 3p": 28, "Ta 5d": 15, "the rest": 4}, "states_at_the_fermi_level_per_eV_per_atom_of_its_element": {"Ta 5d": 0.55, "Nb 4d": 0.97, "S 3p": 0.17}}, "ground_state": {"method": "r²SCAN+rVV10", "program": "our DFT code", "energy_above_hull_meV_per_atom": 31, "magnetic_order": "none"}, "notes_on_the_results": {"notes": ["Part of Ta 5d lies far down, among the s bands, which pull its lower mark down to −10.9 eV, and can pull its centre too, which comes out at −4.54 eV, so neither is given as a value.", "Part of Nb 4d lies far down, among the s bands, which pull its lower mark down to −9.6 eV, and can pull its centre too, which comes out at −3.59 eV, so neither is given as a value.", "Within 1.5 eV of the Fermi level the density of states, per eV and atom and averaged over about 0.1 eV, is highest (0.75) at the upper end of that range. Within 1.5 eV of the Fermi level it is lowest (0.12) at −1.10 eV."]}, "run_times": {"this_property": ["Our DFT code, r²SCAN+rVV10 single point with density of states (9 atoms, 605 k-points, 4,000-point k-mesh for the density of states): 50 s on 16 vCPUs (AMD EPYC)."]}}